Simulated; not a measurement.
{"film": "Cu", "face": "Cu(111)", "precursor": "Cu(P(CH3)3)(acac)", "co_reactants": ["CH3CH2OH"], "abbreviations": {"Hacac": "acetylacetone (enol), C5H8O2", "acac": "acetylacetonate, C5H7O2"}, "about": "A calculated cycle of thermal atomic layer deposition (ALD), in growth on one face of the film itself, so it says nothing of nucleation on another material. Its values are calculated, and use a measurement only where they say so. The precursor and the process may never have been tried, and volatility wasn't calculated. * marks an adsorbed species, (g) a gas and (s) a solid. Formulas show which atoms are joined, and no multiple bonds.", "caveat": "In rev-vdW-DF2's tests of this slab with Cl, CO and an adatom, a finer k-mesh than the energies' moved an energy of adsorption by up to 0.02 eV (1.4%), a wider cell (where the site was the same) by 0.03 eV (2.2%), and more held layers by 0.04 eV (3.0%), where the percentages are of those energies' mean size.", "series": ["Thermal ALD on Cu(111) with CH3CH2OH, in which the metal's precursor changes", "Thermal ALD on Cu(111) from Cu(P(CH3)3)(acac), in which the co-reactant changes", "Thermal ALD from Cu(P(CH3)3)(acac) and CH3CH2OH, in which the film or its face changes"], "conditions": "Cu(P(CH3)3)(acac) at 10 Pa for 2 s, then CH3CH2OH at 100 Pa for 10 s, each followed by 5 s in vacuum.", "method": {"slab": "The slab was cut from the crystal at rev-vdW-DF2's lattice (a = 3.608 Å), and is 6.2 Å thick, with its lowest 50% of atoms held.", "dft": "Plane-wave PAW DFT in our DFT code. Each adsorbed fragment and each step was calculated alone on a slab about 11 to 14 Å wide. Learned potentials proposed poses and paths, and rev-vdW-DF2 gave the structures and the adsorbates' harmonic vibrations. r²SCAN+rVV10, optB88-vdW and RPBE are single points on those. optB88-vdW is close kin to rev-vdW-DF2, so their agreement shows little. RPBE has no dispersion, and can leave a molecule unbound on those structures, which acts as a false barrier to its landing, so its kinetics means little for bulky precursors.", "network": "The steps were listed by rule: the loss of each ligand, the scissions of small fragments, chosen transfers of H and of ligands, and the ways to volatile products. A step outside that list may be faster. A metal complex or silane that any of our cycles doses is taken only in the pose in which it lands, even where a step makes it on the face. Some have a form that is lower by 0.2 to about 2 eV, so such a step can be far too slow. A larger ligand breaks down only by the one or two routes that a rough search with the learned potential PET-MAD found easiest, and takes H in one order. That choice matters: for one Ru precursor, adding other cycles' carbon fragments cut the growth 7 to 600 times, and the precursor's own deposition thousands of times.", "rates": "Harmonic transition-state theory, on the adsorbates' own modes less a saddle's lowest, with those under 50 cm⁻¹ raised to that, and ideal gases with their full entropy. There's no tunnelling, and equivalent paths count once. Diffusion and a molecule's landing in its adsorbed state are assumed to have no barrier. An atom joins or leaves a solid, with no barrier, as a bare adatom. On a flat face a lone one usually lies well above the solid, so the last ligand may leave more easily at a real step or island. A metal atom can also do so with one of the face's O, as at a kink, and in a further run with one halogen. Either can give etching, which may or may not be real. Where DFT's layers of a compound film's own elements, or of Al or Zn, gather into islands, atoms also pass straight between those and the solids, which can speed etching as well as growth, though a step's values are a lone adatom's. Other atoms first have to leave theirs.", "simulation": "Our own mean-field rate equations, with 15 sites a nm² and nothing fitted to measurements, ran from the clean face for up to 100 cycles. Residues can go on building up for thousands, so even a growth that isn't marked as still changing may later fall, or stop. By-products never return, one with a metal, Si or B but no C or H leaves no faster than its vapour pressure in that functional allows (where it isn't also a reactant, and the calculated solids and 100 Pa of O2 can make it up; RPBE's is often many powers of ten above the others', and can give false etching), and the face keeps its structure. In a cycle, residues stay on top and block the face, and a solid that their chemical potentials favour is only noted. The precursor was also run by itself, on the steps that all its cycles on this face share, and once more with its metal's carbides, nitrides, oxides and phosphides free to grow and one atomic layer of the film within reach. Any carbon of its own can also become graphite, with no barrier, in a third such run, and in no other. In those three its own O, and its N except on a nitride, are crowded as its other fragments are. No other solid has a surface of its own, so the model can miss the growth of an oxide that ends a real window. The cycles ended sooner only where they repeated exactly, or were very slow to integrate. Any others are marked as still changing if their deposit varied by over 5% plus 0.005 atoms a nm² in the last 30, unless they swing. A swing's mean can depend on the time steps. Bare foreign adatoms that are under 1e-20 a site name no solid, unless the face also holds islands of them, or bare carbon chains.", "crowding": "A fragment's binding weakens as in DFT's layers of it, or of one with the same two or more atoms other than H, and steeply beyond the densest, which a small cell can make too sharp for a large ligand. Any other, and NH3, is raised by the layer's spreading pressure times its van der Waals footprint, and if it's volatile by at most its binding. Any attraction in DFT's layers is left out, unless single atoms gather into islands. A gas with a calculated vapour pressure counts as volatile above 1e-4 Pa, a sharp switch that can itself start or stop the growth. Only this cycle's own layers lend their curves, so another cycle on this face may crowd the same fragment differently. A molecule that may lie on top of the layer takes almost no room, so one that evaporates slowly can pile up past a layer. A metal complex's saddle is raised as its reactants are, and any other by the mean of its two sides. There are no hydrogen bonds between unlike species, so NH3 and H2O are hindered too much. In 5678 of our rev-vdW-DF2 calculations of a fragment or a saddle in a layer of another, made after this rule was chosen, the mean rise was 0.52 eV, and 0.80 eV by this rule, whose mean error was 0.50 eV (77% of the rises' mean size). 40% of those layers were of O, CO, Cl or F, and 75% on pure metals. A full layer can jam, since a step's products need their whole size in it, which can give a false lack of growth. Growth can be very sensitive to those sizes: making one residue 7% smaller cut one cycle's a hundredfold, and giving fragments that differ only in H their own sizes, in place of one, moved some onsets by over 200 K, in several functionals alike. The model also assumes that H crowds only H, that bare metal atoms crowd only each other, that a co-reactant's own O, N, halogen, Si, B, Al or Zn species crowd only each other (but for O beside a halide or oxide precursor), and that all the rest crowd each other. In DFT's layers those groups do crowd each other. The assumption stands in for a real layer's defects and for reactions on top of it, so the groups' amounts can add up to more than a real face holds. One further run has a single group. Where a layer was calculated in two cells, and its lone fragment binds more strongly in the wider one than in the narrower, that gain is left out, as is any smaller repulsion."}, "checks_against_measurements": ["This model missed our pass mark against published processes (70% of each outcome right, and temperatures within 50 K, better than guessing their median and 75% in order). So did an earlier version, whose cases guided its changes. It ran at its own doses, on flat faces, and is fitted to no case, but wasn't built blind to any. Growth counted, self-limited or not, at any temperature that the paper tried, unless one foreign solid stayed favoured. The figures are rev-vdW-DF2's. Its new cases are too few for a pass. Of 6 processes that grew the metal, it grew it in 3, but all of those are just old cases with one more dose. In 6 that grew an oxide or a nitride, it grew no metal, but nothing else either. For 7 precursors, its temperatures of decomposition were a mean 219 K from the published ones (42% of the absolute temperature; +162 K with its sign), or 120 K (23%; +40 K) if their carbon can become graphite, against 85 K for guessing their median. Many of the published ones are only upper bounds, and one is disputed. On the old cases, which are no test of the changes, it grew the metal in 19 of the 24 that did (RPBE in 4, and rev-vdW-DF2 in 2 if every adsorbate crowds every other), and wrongly in 3 of the 11 that didn't. It was off by 78 K (16%; +58 K) in 18 lowest reported temperatures of growth, against 47 K for guessing, and by 267 K (50%; +255 K) in 8 of decomposition, or 126 K (24%; +37 K) with graphite, against 86 K. Temperatures outside 50 to 650 °C count as those ends, and without graphite 9 of the 15 precursors didn't decompose below 650 °C. Most of the processes that grew the metal burn the ligands of Ru, Rh or Ir, and none confirms the model's growth from a chloride, or of a silicide or an aluminide.", "The model also missed our pass mark on published processes for Co, Cu, Ni, Pt, W and four nitrides, with no silicide or aluminide among them. They were listed beforehand, but the model was then changed after runs on closely related cycles, and a few weren't calculated. In rev-vdW-DF2 it grew the metal in 13 of 15 that did (7 if every adsorbate crowds every other, and 4 in RPBE), though two of those were only a Cu precursor's own decomposition. The count stayed at 13 until more of nitrogen's steps were added, which made it 14, but that came after these results had been seen, so the gain is no test. It grew the metal in just 2 of 12 more that had been set aside as poorer tests. It grew a conducting nitride in 2 of 10 that did, and only from 450 °C. Of 28 that gave an oxide, another nitride or nothing, it wrongly grew the conductor in 11 (4 with that crowding), and nothing in 14. With O₂ or O₃ as the only co-reactant, all 12 processes of Co, Cu, Ni and W really gave oxides, but it gave the metal in 7. It was off by a mean 122 K (23% of the absolute temperature; +89 K with its sign) in 11 lowest reported temperatures of growth, most of all on the nitrides, against 79 K for guessing their median. In 11 temperatures of decomposition, many only bounds and none on Cu or Ni, it was off by 264 K (51%; +264 K), or 135 K (26%; +84 K) with graphite, against 66 K. Those figures count as 650 °C the 2 that didn't grow below that, and the 7 that didn't decompose (1 with graphite).", "Against the tabulated enthalpies of 26 whole reactions of 12 precursors (halides, carbonyls and RuO₄), for each molecule of precursor, the mean absolute error was 1.57 eV (47% of the mean size) in rev-vdW-DF2, 1.59 (47%) in r²SCAN+rVV10, 1.94 (57%) in optB88-vdW and 1.76 (52%) in RPBE. Every one was too far uphill in every method, so the methods' spread doesn't show this error. VASP repeated three of them in all but RPBE, and was a further 0.05 to 0.36 eV uphill (2% to 13% of the error). In rev-vdW-DF2, 93 differences between them of over 0.3 eV (5.1 on average) were 15% off, and 95% had the right sign. So rev-vdW-DF2 missed our pass mark (0.5 eV and 15%). For 3 that burn two precursors' ligands, the mean absolute error was 5.53 eV (8.9% of the mean size) in rev-vdW-DF2, 4.46 (7.1%) in r²SCAN+rVV10, 5.67 (9.1%) in optB88-vdW and 4.88 (7.8%) in RPBE. So rev-vdW-DF2 missed our pass mark (the same).", "Against 15 barriers of small molecules on Ru, Rh, Ir and NiAl, derived from measurements (three are those of functionals that match molecular beams, one of them RPBE), the mean absolute error was 0.41 eV (46% of the mean size) in rev-vdW-DF2, 0.50 (55%) in r²SCAN+rVV10, 0.35 (39%) in optB88-vdW and 0.16 (18%) in RPBE. On average rev-vdW-DF2 put the 7 from the gas 0.56 eV (77%) too low, the 5 splittings on the surface 0.29 eV (31%) too low and the 3 recombinations 0.28 eV (22%) too high. In rev-vdW-DF2, 29 differences between them of over 0.2 eV (0.87 on average) were 58% off, and 86% had the right sign. So rev-vdW-DF2 missed our pass mark (0.2 eV and 25%, with differences under 50% off and 85% right in sign). RPBE met it. Trends between faces are barely tested. No measured case had a halogen, a precursor or a large ligand, or was on Mo or a silicide.", "Against 9 binding energies of H, O and small molecules on Ru, Rh and Ir, derived from measurements, the mean absolute error was 0.33 eV (29% of the mean size) in rev-vdW-DF2, 0.49 (43%) in r²SCAN+rVV10, 0.33 (29%) in optB88-vdW and 0.29 (25%) in RPBE. In rev-vdW-DF2, all of them were too strong. RPBE's error is mostly that of NH₃ and two alkanes, which it binds too weakly or not at all. In rev-vdW-DF2, 7 differences between them of over 0.2 eV (0.61 on average) were 25% off, and 100% had the right sign. So rev-vdW-DF2 missed our pass mark (0.2 eV and 25%, with differences under 50% off and 85% right in sign). Trends between faces are barely tested. No measured case had a halogen, a precursor or a large ligand, or was on Mo or a compound."], "this_network": {"fragments": 72, "steps": {"with a saddle": 105, "with an estimated top": 2}, "layers": 13}, "how_steps_are_given": "Each functional's list is the reaction energy and the barrier (electronic, in eV), and log10 of the rate constant per second at 200, 300 and 400 °C. All are for the bare face, and count from reactants that lie apart, so crowding changes them. A rate is the constant times each reactant's coverage, and a landing's is for one site at its dose's pressure. The bonds and the prefactor are rev-vdW-DF2's, and the prefactor goes with the electronic barrier at 300 °C. The lists of fastest steps rank only scissions, chosen transfers and desorption, and not additions or most other reverse steps, which may be faster.", "cycle": {"simulation": "rev-vdW-DF2's at 375 °C", "outcome": "self-limited growth, with solid C favoured", "its last cycle's balance for each Cu atom, to two figures, without traces but with side reactions, which an endless supply of gas can make huge": "1.8 Cu(P(CH3)3)(acac)(g) + 0.059 CH3CH2OH(g) → Cu(s) + 0.77 Cu(acac)2(g) + 1.8 P(CH3)3(g) + 0.059 CH3CHO(g) + 0.22 CH3CCH(g) + 0.23 CH2CO(g) + 0.2 H2O(g)", "route": "One closed route along that cycle's net flows, for one unit of Cu. Others run beside it, so its net reaction needn't be the balance. On balance this route takes up no CH3CH2OH.", "net": {"reaction": "2 Cu(P(CH3)3)(acac)(g) → Cu(s) + Cu(acac)2(g) + 2 P(CH3)3(g)", "electronic energy, and free energy at 200, 300 and 400 °C with each gas at 1 bar, in eV": {"rev-vdW-DF2": [0.54, -0.07, -0.18, -0.28], "r²SCAN+rVV10": [0.28, -0.33, -0.44, -0.55], "optB88-vdW": [0.55, -0.06, -0.17, -0.28], "RPBE": [0.63, 0.02, -0.09, -0.19]}, "agreement": "The functionals agree on the sign at 300 °C, where they differ by up to 0.35 eV, or 159% of its mean size.", "by_other_methods": {"about": "Enthalpy at 298 K, partly from measurement. The gases and the solid's free atoms are in each method, in Gaussians, with rev-vdW-DF2's vibrations. The atoms condense by their elements' measured enthalpies of sublimation (CRC Handbook, 2000), and a compound forms from its elements in rev-vdW-DF2. It has no spin–orbit coupling, whose lowering of a heavy atom would put deposition further downhill. No rate or simulation uses it. Against the tabulated enthalpies of 12 reductions of gaseous halides and oxides by H₂, the mean absolute error was 0.46 eV (20% of the mean size) in ωB97M-V, 0.55 (23%) in ωB97M(2) and 0.35 (15%) in CCSD(T). So ωB97M-V missed our pass mark (0.5 eV and 15%). On the 26 reactions by which the slabs' methods were checked, the mean absolute error was 0.72 eV (21% of the mean size) in ωB97M-V, 0.85 (25%) in ωB97M(2) and 0.32 (9.4%) in CCSD(T). On the 3 that burn ligands, the mean absolute error was 1.68 eV (2.7% of the mean size) in ωB97M-V, 1.68 (2.7%) in ωB97M(2) and 0.32 (2.1%) in CCSD(T) (on the 1 that gave a value). No scored case had Rh or Ir.", "enthalpy_at_25_°C_eV": {"ωB97M-V": 0.35, "ωB97M(2)": 1.18}}}, "doses": [{"dose": "Cu(P(CH3)3)(acac)", "sum": "2 Cu(P(CH3)3)(acac)(g) → Cu(s) + Cu(acac)2(g) + 2 P(CH3)3(g)", "steps": [{"step": "Cu(P(CH3)3)(acac)(g) → Cu(P(CH3)3)(acac)*", "times": "2", "rev-vdW-DF2": [-1.8, 0.0, 3.7, 3.7, 3.6], "r²SCAN+rVV10": [-2.34, 0.0, 3.7, 3.7, 3.6], "optB88-vdW": [-2.01, 0.0, 3.7, 3.7, 3.6], "RPBE": [0.26, 0.26, -4.7, -4.1, -3.6]}, {"step": "Cu(P(CH3)3)(acac)* → Cu(acac)* + P(CH3)3*", "times": "2", "rev-vdW-DF2": [-0.07, 0.37, 8.0, 8.7, 9.2], "r²SCAN+rVV10": [-0.1, 0.32, 8.6, 9.2, 9.6], "optB88-vdW": [0.0, 0.39, 7.8, 8.6, 9.1], "RPBE": [-0.36, 0.61, 5.4, 6.6, 7.4], "bonds_at_the_saddle": "Cu–P 2.53 Å", "log10_prefactor": 12.0}, {"step": "Cu(acac)* → Cu* + acac*", "rev-vdW-DF2": [0.57, 0.67, 5.7, 7.0, 7.8], "r²SCAN+rVV10": [0.52, 0.65, 5.9, 7.1, 7.9], "optB88-vdW": [0.53, 0.62, 6.3, 7.4, 8.2], "RPBE": [0.96, 1.08, 1.3, 3.3, 4.7], "bonds_at_the_saddle": "Cu–O 2.54 Å", "log10_prefactor": 12.8}, {"step": "Cu(acac)* + acac* → Cu(acac)2*", "rev-vdW-DF2": [0.04, 0.14, 10.9, 11.1, 11.3], "r²SCAN+rVV10": [0.05, 0.14, 10.8, 11.1, 11.3], "optB88-vdW": [-0.02, 0.09, 11.4, 11.6, 11.7], "RPBE": [0.54, 0.54, 7.2, 8.2, 9.0], "bonds_at_the_saddle": "Cu–O 2.41 Å", "log10_prefactor": 12.4}, {"step": "Cu(acac)2* → Cu(acac)2(g)", "rev-vdW-DF2": [1.55, 1.55, 1.6, 4.4, 6.4], "r²SCAN+rVV10": [2.0, 2.0, -3.2, 0.4, 2.9], "optB88-vdW": [1.8, 1.8, -1.0, 2.2, 4.5], "RPBE": [-0.94, 0.0, 13.0, 13.1, 13.1], "log10_prefactor": 18.0}, {"step": "P(CH3)3* → P(CH3)3(g)", "times": "2", "rev-vdW-DF2": [1.46, 1.46, 1.7, 4.2, 6.0], "r²SCAN+rVV10": [1.77, 1.77, -1.5, 1.5, 3.7], "optB88-vdW": [1.51, 1.51, 1.2, 3.8, 5.6], "RPBE": [0.48, 0.48, 12.2, 12.8, 13.1], "log10_prefactor": 17.1}, {"step": "Cu* → Cu(s)", "reaction_energy_eV": {"rev-vdW-DF2": -0.81, "r²SCAN+rVV10": -0.97, "optB88-vdW": -0.76, "RPBE": -0.7}}]}]}, "competing_reactions": {"fastest_steps_of_each_reactant_and_ligand": {"Cu(P(CH3)3)(acac)*": [{"step": "Cu(P(CH3)3)(acac)* → Cu(P(CH3)3)* + acac*", "rev-vdW-DF2": [0.33, 0.37, 9.1, 9.7, 10.2], "r²SCAN+rVV10": [0.28, 0.33, 9.5, 10.1, 10.5], "optB88-vdW": [0.36, 0.37, 9.0, 9.7, 10.2], "RPBE": [0.06, 0.37, 9.0, 9.7, 10.2], "bonds_at_the_saddle": "Cu–O 2.34 Å", "log10_prefactor": 13.0}, {"step": "Cu(P(CH3)3)(acac)* → Cu(acac)* + P(CH3)3*", "values": "as above"}, {"step": "Cu(P(CH3)3)(acac)* + H* → Cu(P(CH3)3)* + Hacac*", "note": "Its top isn't a converged saddle, but is held where a learned potential's was.", "rev-vdW-DF2": [0.24, 0.9, 4.6, 6.2, 7.4], "r²SCAN+rVV10": [0.56, 1.08, 2.7, 4.6, 6.0], "optB88-vdW": [0.27, 0.95, 4.1, 5.8, 7.0], "RPBE": [-0.36, 0.87, 4.9, 6.5, 7.6], "log10_prefactor": 14.2}, {"step": "Cu(P(CH3)3)(acac)* → Cu(P(CH3)3)(acac)(g)", "rev-vdW-DF2": [1.8, 1.8, -0.5, 2.7, 4.9], "r²SCAN+rVV10": [2.34, 2.34, -6.2, -2.0, 1.0], "optB88-vdW": [2.01, 2.01, -2.7, 0.9, 3.4], "RPBE": [-0.26, 0.0, 13.0, 13.1, 13.1], "log10_prefactor": 18.6}], "CH3CH2OH*": [{"step": "CH3CH2OH* → CH3CH2OH(g)", "rev-vdW-DF2": [0.48, 0.48, 11.3, 12.0, 12.5], "r²SCAN+rVV10": [0.66, 0.66, 9.4, 10.5, 11.2], "optB88-vdW": [0.55, 0.55, 10.6, 11.4, 12.0], "RPBE": [-0.17, 0.0, 13.0, 13.1, 13.1], "log10_prefactor": 16.3}, {"step": "acac* + CH3CH2OH* → Hacac* + CH3CH2O*", "rev-vdW-DF2": [-0.19, 0.06, 11.7, 11.7, 11.6], "r²SCAN+rVV10": [-0.07, 0.17, 10.6, 10.7, 10.8], "optB88-vdW": [-0.17, 0.05, 11.7, 11.7, 11.6], "RPBE": [-0.22, 0.16, 10.7, 10.8, 10.9], "bonds_at_the_saddle": "O–H 1.38 Å, O–H 1.10 Å", "log10_prefactor": 12.2}, {"step": "CH3CH2OH* → CH3CH2O* + H*", "rev-vdW-DF2": [-0.09, 1.12, 2.8, 4.6, 5.8], "r²SCAN+rVV10": [-0.35, 1.07, 3.4, 5.0, 6.2], "optB88-vdW": [-0.07, 1.16, 2.3, 4.2, 5.5], "RPBE": [0.19, 1.31, 0.8, 2.9, 4.4], "bonds_at_the_saddle": "O–H 1.41 Å", "log10_prefactor": 14.4}], "acac*": [{"step": "acac* + CH3CH2OH* → Hacac* + CH3CH2O*", "values": "as above"}, {"step": "acac* → CH3C(O)CHC(CH2)O* + H*", "rev-vdW-DF2": [0.44, 1.16, 1.4, 3.2, 4.5], "r²SCAN+rVV10": [0.18, 1.05, 2.5, 4.1, 5.3], "optB88-vdW": [0.57, 1.29, -0.1, 2.0, 3.5], "RPBE": [0.95, 1.57, -3.0, -0.4, 1.4], "bonds_at_the_saddle": "C–H 1.68 Å", "log10_prefactor": 13.4}, {"step": "acac* → CH3C(CH)O* + CH3CO*", "rev-vdW-DF2": [1.1, 1.28, -0.8, 1.4, 3.1], "r²SCAN+rVV10": [1.03, 1.26, -0.6, 1.6, 3.2], "optB88-vdW": [1.2, 1.38, -1.9, 0.6, 2.3], "RPBE": [1.09, 1.5, -3.2, -0.5, 1.4], "bonds_at_the_saddle": "C–C 2.19 Å", "log10_prefactor": 12.7}], "P(CH3)3*": [{"step": "P(CH3)3* → P(CH3)3(g)", "values": "as above"}, {"step": "P(CH3)3* → P(CH3)2* + CH3*", "rev-vdW-DF2": [0.85, 1.66, -4.4, -1.4, 0.7], "r²SCAN+rVV10": [0.63, 1.66, -4.4, -1.4, 0.8], "optB88-vdW": [0.95, 1.71, -4.9, -1.8, 0.4], "RPBE": [1.01, 1.84, -6.2, -2.9, -0.5], "bonds_at_the_saddle": "C–P 2.58 Å", "log10_prefactor": 13.3}]}, "the_precursor_alone": {"about": "One dose and purge of the precursor on the clean face at 400 °C, in rev-vdW-DF2's simulation.", "gases_given_off_less_taken_up_per_nm2": {"Cu(P(CH3)3)(acac)(g)": -88, "P(CH3)3(g)": 88, "Cu(acac)2(g)": 38, "CH2CO(g)": 6.7, "Hacac(g)": 5.1, "H2O(g)": 2.6, "CH3CCH(g)": 2.4}, "left_on_each_nm2": {"CH3C(C)O*": 2.9, "CH2CC*": 1.2, "O*": 1.1, "CH3CC*": 0.084, "CH3C(CH)O*": 0.054}, "one_of_its_routes": "Cu(P(CH3)3)(acac)(g) → 1/2 Cu(s) + 1/2 Cu(acac)2(g) + P(CH3)3(g)", "steps": [{"step": "Cu(P(CH3)3)(acac)(g) → Cu(P(CH3)3)(acac)*", "values": "as above"}, {"step": "Cu(P(CH3)3)(acac)* → Cu(acac)* + P(CH3)3*", "values": "as above"}, {"step": "Cu(acac)* → Cu* + acac*", "times": "1/2", "values": "as above"}, {"step": "Cu(acac)* + acac* → Cu(acac)2*", "times": "1/2", "values": "as above"}, {"step": "Cu(acac)2* → Cu(acac)2(g)", "times": "1/2", "values": "as above"}, {"step": "P(CH3)3* → P(CH3)3(g)", "values": "as above"}, {"step": "Cu* → Cu(s)", "times": "1/2", "values": "as above"}]}, "by_thermodynamics": {"about": "Each reactant's most favourable overall reaction by itself or with the film, whatever its rate, among the calculated solids and this network's gases, by rev-vdW-DF2's free energy at 300 °C.", "Cu(P(CH3)3)(acac)": {"reaction": "2 Cu(s) + Cu(P(CH3)3)(acac)(g) → Cu3P(s) + 3 C(s) + CO2(g) + 4 CH4(g)", "electronic energy, and free energy at 200, 300 and 400 °C with each gas at 1 bar, in eV": {"rev-vdW-DF2": [-2.34, -4.97, -5.47, -5.94], "r²SCAN+rVV10": [-2.42, -5.05, -5.55, -6.03], "optB88-vdW": [-2.23, -4.86, -5.36, -5.83], "RPBE": [-2.19, -4.82, -5.31, -5.79]}, "agreement": "The functionals agree on the sign at 300 °C, where they differ by up to 0.24 eV, or 4% of its mean size."}, "CH3CH2OH": {"reaction": "CH3CH2OH(g) → 1/2 CO2(g) + 3/2 CH4(g)", "electronic energy, and free energy at 200, 300 and 400 °C with each gas at 1 bar, in eV": {"rev-vdW-DF2": [-0.68, -1.36, -1.48, -1.6], "r²SCAN+rVV10": [-0.68, -1.36, -1.48, -1.6], "optB88-vdW": [-0.71, -1.4, -1.52, -1.63], "RPBE": [-0.92, -1.61, -1.72, -1.84]}, "agreement": "The functionals agree on the sign at 300 °C, where they differ by up to 0.24 eV, or 15% of its mean size."}}, "decomposition_in_the_gas": {"method": "Single points in Gaussian bases in our DFT code, on PBE0-D3(BJ) structures, for the single steps that a search with the learned potential OrbMol-v2 found likeliest. Saddles have transition-state theory's rates, and bonds that break without one a ceiling, from rejoining at every collision. The rates are for 10 Pa of the vapour in 100 Pa of N2, and are forward ones alone, so less is lost where the products rejoin. Surfaces, chains and routes of several steps aren't counted, and can be far faster. Against 5 measured rates of silanes' and aluminium alkyls' eliminations at high pressure, the rates were off by a mean factor of 18.1 in ωB97M-V, 19.8 in PBE0-D3(BJ) and 86.0 in r²SCAN-D4. As free-energy barriers, in ωB97M-V, 8 differences between them of over 0.2 eV (0.68 on average) were 29% off, and 100% had the right sign. So ωB97M-V missed our pass mark (tenfold, with differences under 50% off and 85% right in sign). No transition metal's rate was checked, nor the slowing at low pressure. These rates aren't in the simulation.", "Cu(P(CH3)3)(acac)": {"fastest_at_400_°C": "Cu(P(CH3)3)(acac) → Cu(acac) + P(CH3)3", "log10 of a ceiling on the calculated channels' forward rate per second at 200, 300 and 400 °C": {"ωB97M-V": [-0.7, 2.6, 4.8], "PBE0-D3(BJ)": [-2.0, 1.4, 3.9], "r²SCAN-D4": [-4.5, -0.6, 2.1], "ωB97M(2)": [-3.0, 0.6, 3.1], "CCSD(T)": [-1.6, 1.8, 4.1]}}, "CH3CH2OH": {"fastest_at_400_°C": "CH3CH2OH → C2H4 + H2O", "log10 of the calculated channels' forward rate per second at 200, 300 and 400 °C": {"ωB97M-V": [-16.4, -11.2, -7.5], "PBE0-D3(BJ)": [-16.1, -10.9, -7.2], "r²SCAN-D4": [-14.7, -9.7, -6.2], "ωB97M(2)": [-16.9, -11.6, -7.8], "CCSD(T)": [-17.1, -11.8, -7.9]}}}}, "simulated_growth": {"about": "Simulated every 25 °C. Growth is the metal's atoms a nm² in the last cycle, and counts from 0.15. It's unlimited, as in chemical vapour deposition, if it's over 30 or if a dose of the precursor by itself still deposits over a quarter as much after 200 to 1,900 s of it, on the shared steps, which lack any traps or routes that this cycle's add. That deposit may then still be changing, by tenfold or more. What one reactant deposits otherwise is named at about that share, and etching is a net loss of the metal. Such rates assume an endless supply of gas. Self-limited growth needn't be saturated, since the cycle may clear the residues that stop a reactant by itself. A window is where growth is self-limited, the metal's share of the deposit is within 9 at.% of the film's, the precursor doesn't go on depositing with its residues, and no foreign solid is named. One is named only if it's favoured at the end of every dose (in unlimited growth, of the precursor's), among the elements and the incomplete set of compounds, nearly all binary, that were calculated. The face also has to hold over one atom a nm² of each of its foreign elements, even if only in whole ligands, so a solid may be favoured within a window too. Of several, the one that gains most for each of its atoms is named, though another may be more stable. Where the cycles swing, and no solid passes that test in all of them, one that passes it in over half of them is named. Wherever growth passed those tests as self-limited, up to five cycles were also run with the precursor's dose 100 times as long, and likewise with that of any co-reactant with Al or Zn. The precursor's part of a deposit is its metal, and that co-reactant's is all the rest. Unless that part was then under 4.5 atoms a nm², or under 7.5 times the usual growth, whole runs followed with the dose 10 and 100 times as long, and one that swings gives its mean. A rise from one length to the next is steep if each usual dose's length adds over 0.15 atoms a nm², and over a quarter of the usual growth. Growth doesn't count as self-limited where that part passes 45 atoms a nm² (80 for the precursor on a metal, with a co-reactant of Si or B, or with one of Al or Zn where the precursor alone deposits under 0.15) with or after a steep rise, even if it then levels off. Where the hundredfold dose gave under 45, but over 13.5 and over 22.5 times the usual growth, a dose 1,000 times as long was run too, which counts only if its own rise is steep. All those runs start from the clean face, which a longer dose can poison sooner, so a rise can be missed. The amounts are given up to 400 °C, and not for the further runs. All four functionals put every checked deposition from a halide, a carbonyl or RuO4 too far uphill, by about half of its enthalpy's mean size, so a lack of growth, or etching, may be false even where they agree.", "doubt": "At 475 to 500 °C in rev-vdW-DF2 the deposit rises in step with the precursor's dose, though the precursor alone deposits almost nothing. That run has only the shared steps, and may crowd the precursor's own O, N or Si differently, so either result may be false. The precursor's carbon has no sink in the model's main runs, so any that stays shuts the face, and limits the growth by assumption. A lack of deposition by the precursor alone, or a window's upper end, is therefore no sign that it's stable. In the other limit, if its carbon can also become graphite with no barrier, which may be too easy, the precursor alone first goes on depositing at 50 °C in rev-vdW-DF2. Only bare C atoms and chains become graphite, so any other fragments can jam the face, and delay that by over 100 K. Growth counts as self-limited at 175 and 375 to 450 °C in rev-vdW-DF2; 425 to 575 °C in r²SCAN+rVV10; 200 to 275, 350 and 425 to 450 °C in optB88-vdW, though it's unlimited at a lower temperature. Only thresholds tell the two apart, so it may still rise in step with the dose. ", "rev-vdW-DF2": {"outcomes": {"50 to 150 °C": "unlimited growth", "175 °C": "self-limited growth, with solid C favoured", "200 to 350 °C": "no growth of Cu, with solid C favoured", "375 to 450 °C": "self-limited growth, with solid C favoured", "475 to 500 °C": "growth, with solid C favoured; the deposit rises steeply with a longer dose of Cu(P(CH3)3)(acac), to several layers", "525 to 650 °C": "unlimited growth, with solid C favoured"}, "°C": [100, 150, 200, 250, 300, 350, 400], "Cu in a cycle": [30000, 30000, 0.1, 0.1, 0, 0, 0.86], "Cu from the precursor alone, with no sink for its carbon": [19000, 2100, 0.0054, 0, 0.014, 0.017, 0], "Cu from the precursor alone, if its residues can form solids, and its carbon graphite, with no barrier": [19000, 2100, 0.0055, 0, 0.014, 0.017, 0], "atoms a nm² in a cycle with longer doses of Cu(P(CH3)3)(acac)": {"175 °C, where a longer dose's amounts are still changing": {"times as long": [1, 10, 100], "Cu": [0.38, 0.27, 0.65]}}, "still_changing_in_the_last_cycle": "150 to 275 and 375 to 400 °C", "earlier_cycles_that_did_grow_where_the_last_doesn't,_if_ten_or_more": {"200 °C": 62, "225 °C": 53, "250 °C": 71, "275 °C": 46, "300 °C": 19}, "C left in broken ligands by its first dose": [0.78, 3.4, 10, 17, 17, 14, 13]}, "r²SCAN+rVV10": {"outcomes": {"50 to 150 °C": "unlimited growth", "175 to 350 °C": "unlimited growth, with solid C favoured", "375 to 400 °C": "no growth of Cu, with solid C favoured", "425 to 575 °C": "self-limited growth", "600 to 650 °C": "unlimited growth, with solid C favoured"}, "°C": [100, 150, 200, 250, 300, 350, 400], "Cu in a cycle": [29000, 71000, 25000, 310, 1400, 620, 0.053], "Cu from the precursor alone, with no sink for its carbon": [2600, 13000, 0, 0, 0, 0.0063, 0.011], "Cu from the precursor alone, if its residues can form solids, and its carbon graphite, with no barrier": [2600, 13000, 0, 0, 0, 0.01, 0.021], "still_changing_in_the_last_cycle": "200 and 375 °C", "where_the_layer_swings_from_cycle_to_cycle_so_that_the_last_ones'_mean_is_given": "425 °C", "C left in broken ligands by its first dose": [4.6, 7.6, 13, 12, 17, 17, 16]}, "optB88-vdW": {"outcomes": {"50 to 175 °C": "unlimited growth", "200 to 275 °C": "self-limited growth, with solid C favoured", "300 to 325 °C": "no growth of Cu, with solid C favoured", "350 °C": "self-limited growth, with solid C favoured", "375 to 400 °C": "unlimited growth, with solid C favoured", "425 to 450 °C": "self-limited growth, with solid C favoured", "475 to 650 °C": "unlimited growth, with solid C favoured"}, "°C": [100, 150, 200, 250, 300, 350, 400], "Cu in a cycle": [58000, 78000, 1.4, 1.3, 0.058, 5.2, 45], "Cu from the precursor alone, with no sink for its carbon": [56000, 74000, 0.02, 0.01, 0.029, 0.029, 0], "the same if its residues can form solids": [56000, 74000, 0.025, 0.017, 0.029, 0.062, 0.11], "Cu from the precursor alone, if its residues can form solids, and its carbon graphite, with no barrier": [56000, 74000, 0.025, 0.017, 0.029, 0.062, 0.12], "atoms a nm² in a cycle with longer doses of Cu(P(CH3)3)(acac)": {"225 °C, where a longer dose's amounts are still changing": {"times as long": [1, 10, 100], "Cu": [0.99, 0.91, 2.2]}, "250 °C, where a longer dose's amounts are still changing": {"times as long": [1, 10, 100], "Cu": [1.3, 0.95, 1.2]}}, "still_changing_in_the_last_cycle": "175 to 300 and 350 °C", "earlier_cycles_that_did_grow_where_the_last_doesn't,_if_ten_or_more": {"300 °C": 79, "325 °C": 22}, "C left in broken ligands by its first dose": [0.081, 0.45, 4.9, 16, 17, 15, 12]}, "RPBE": {"outcomes": {"50 to 650 °C": "no growth of Cu"}, "°C": [100, 150, 200, 250, 300, 350, 400], "Cu in a cycle": [0, 0, 0, 0, 0, 0, 0], "Cu from the precursor alone, with no sink for its carbon": [0, 0, 0, 0, 0, 0, 0], "Cu from the precursor alone, if its residues can form solids, and its carbon graphite, with no barrier": [0, 0, 0, 0, 0, 0, 0], "C left in broken ligands by its first dose": [0, 0, 0, 0, 0, 0, 0], "at_400_°C_where_the_cycles_give_no_growth": {"left_on_each_nm2": {}, "most_limiting_step": "Cu(P(CH3)3)(acac)* → Cu(P(CH3)3)* + acac*, in the dose and purge of Cu(P(CH3)3)(acac). Its barrier on the bare face is 0.37 eV. Made ten times faster both ways, it raises the growth a few cycles later from 5.8e-06 to 4.7e-05, the most of 24 tried that pile up no residue. Over the last 20 of 200 more cycles the mean growth is 4.7e-05 with that haste, and 5.8e-06 without."}}, "rev-vdW-DF2, if every adsorbate crowds every other": {"50 to 150 °C": "unlimited growth", "175 °C": "self-limited growth, with solid C favoured", "200 to 375 °C": "no growth of Cu, with solid C favoured", "400 to 450 °C": "self-limited growth, with solid C favoured", "475 to 500 °C": "self-limited growth", "525 °C": "growth; the deposit rises steeply with a longer dose of Cu(P(CH3)3)(acac), to several layers", "550 to 650 °C": "unlimited growth, with solid C favoured"}}, "one_simulated_cycle": {"about": "Cycle 100 of rev-vdW-DF2's simulation at 375 °C, on each nm². Only the largest amounts are given.", "doses": [{"dose": "Cu(P(CH3)3)(acac)", "gases_given_off_less_taken_up": {"Cu(P(CH3)3)(acac)(g)": -3.4, "P(CH3)3(g)": 3.4, "Cu(acac)2(g)": 1.5, "CH2CO(g)": 0.45, "H2O(g)": 0.39, "CH3CCH(g)": 0.24, "CO2(g)": 0.0062}, "left_after_its_purge": {"CCO*": 5.3, "CH2CC*": 2.0, "CH3CC*": 0.23}}, {"dose": "CH3CH2OH", "gases_given_off_less_taken_up": {"CH3CCH(g)": 0.18, "CH3CH2OH(g)": -0.12, "CH3CHO(g)": 0.12, "C2H2(g)": 0.018}, "left_after_its_purge": {"CCO*": 5.3, "CH2CC*": 1.9, "CH3CC*": 0.14, "C2*": 0.082}}], "atoms_still_piling_up_in_each_cycle": {"O": 0.044, "C": 0.026}}, "simulated_window_up_to_400_°C": {"rev-vdW-DF2": "none", "r²SCAN+rVV10": "none", "optB88-vdW": "none", "RPBE": "none", "agreement": "No functional has one.", "rev-vdW-DF2, if every adsorbate crowds every other": "none", "self-limited growth, without the window's other conditions": {"rev-vdW-DF2": "175 and 375 to 400 °C", "r²SCAN+rVV10": "none", "optB88-vdW": "200 to 275 and 350 °C", "RPBE": "none"}}}